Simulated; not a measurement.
{"formula": "Zr5Si3", "space_group": "P6_3/mcm", "property": "dilute substitutional solute", "of": {"solute": "As"}, "method": {"name": "r²SCAN supercell, relaxed in a fixed cell and corrected for its strain", "program": "dft", "known_error": "In pure non-magnetic metals, plain r²SCAN missed 22 measured heats of solution by 0.13 eV on average and up to 0.5, 32 changes of volume by 0.6 Å³ and up to 3.8, with transition metals' the worst, and 18 bindings with a vacancy by 0.07 eV and up to 0.2, and all three heats at saturation were 0.3 to 0.7 eV too high; no compound was checked."}, "notes": ["One atom of As took the place of one of Si or Zr in a supercell of 48 atoms that repeats every 9.7 Å, and the atoms were relaxed in the fixed cell. Each of three unlike sites was calculated.", "An element's sites are numbered in the order in which the structure lists them."], "caution": "Some of these results are doubtful; see the notes after them.", "values": {"replaces": "Si", "heat_of_solution_from_its_element_eV": -2.61, "chemical_potential_of_the_replaced_atom_for_that_heat_from_its_element_eV": -1.84, "heat_of_solution_at_saturation_eV": -0.07, "change_of_volume_Å3_per_solute_atom": 0.3}, "structure": {"cell": {"a": 7.998, "c": 5.572}, "sites": [["Zr", "4d", "1/3", "2/3", 0], ["Zr", "6g", 0.2544, 0, 0.25], ["Si", "6g", 0.6114, 0, 0.25]], "relaxed_in": "r²SCAN", "starting_structure": "a measured one from the Crystallography Open Database"}, "ground_state": {"method": "r²SCAN", "program": "dft", "energy_above_hull_meV_per_atom": 22, "magnetic_order": "none"}, "notes_on_the_results": {"notes": ["Its heat of solution on Si is −2.61 eV, counted from black As (space group Cmce, not its usual form), so dissolving it gives off heat. By these energies the host lies above a mixture of other phases, and so can't grow in equilibrium. The conditions that those would set stand in for its growth, with a chemical potential, counted from the element at 0 K, of −1.84 eV for Si. The heat would be 1.76 eV on Zr1 and 2.59 eV on Zr2. At saturation the heat on Si is −0.07 eV, with chemical potentials, counted from the elements at 0 K, of −2.54 eV for As and −1.84 eV for Si, in equilibrium with solid Zr₃Si₂ from the Materials Project, solid Zr₂Si from the Materials Project and solid Zr₇As₄ from the Materials Project. With little or no cost even then, it may dissolve far beyond the dilute limit, or form a compound that isn't listed. The host lies 22 meV per atom above its competing phases of other formulas, and is taken as level with them for the chemical potentials, which is a convention: setting them by the host and some of those phases could move a heat by many times that much.", "With the As on Si, relaxing moves the nearest atoms: 9 Zr by 0.01 Å outwards on average. The As ends 0.02 Å off the site, and as nearest neighbours has 9 Zr at 2.74 to 2.99 Å. By the cell's stress and the host's bulk modulus, each atom of As would swell the crystal by 0.3 Å³, or 1% of a mean atom's volume. This state has no moments, and no run started with one on the solute.", "On Zr1 the As would change the volume by −2.0 Å³, and has 8 Zr at 2.59 to 3.34 Å and 6 Si at 2.92 Å. On Zr2 it would change the volume by +1.4 Å³, ends 0.66 Å off the site, and has 1 Si at 2.37 Å.", "No site between the atoms was calculated. Each cell was relaxed again after the As had been pushed 0.3 Å off its place, so that no symmetry could hold it. That lowered the cell's energy by 0.15 eV for the lone As on Zr2, and the results above are for that form. A lower form may still have been missed. Zero-point motion and the entropy of vibrations are left out."]}, "run_times": {"this_property": ["Choice of a supercell: 3 s on 16 vCPUs (AMD EPYC).", "r²SCAN single point (16 atoms, 588 k-points): 13 s on 16 vCPUs (AMD EPYC).", "r²SCAN single point, 10 runs: from 13 s (16 atoms, 588 k-points) to 3.0 min (48 atoms, 196 k-points) on 16 vCPUs, summing to 13 min.", "r²SCAN relaxation in a fixed cell, 10 runs (48 atoms, 3×3×3 k-mesh): from 23 s (4 steps) to 71 s (6 steps) on 16 vCPUs (AMD EPYC), summing to 6.5 min.", "Together these used 5.3 vCPU-hours.", "Its runs, timed or not, include those on the perfect crystal, but not any shared ones behind its elements' energies and its competing phases."]}}